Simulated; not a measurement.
{"material": "A free film of polar orthorhombic (Pca2₁) HfO2 with (010) faces, 7 layers of cations thick, at its crystal's own lattice, bare", "series": ["A free film of polar orthorhombic (Pca2₁) HfO2 with (010) faces, at its crystal's own lattice, bare. What changes is the thickness.", "A free film of HfO2 with faces that come from the fluorite cube's {100}, 7 layers of cations thick, at its crystal's own lattice, bare. What changes is the phase and its face.", "A free film of a compound in the phase polar orthorhombic (Pca2₁) with (010) faces, 7 layers of cations thick, at its crystal's own lattice, bare. What changes is the compound."], "method": "Plane-wave PAW DFT in VASP 6.6.1, with static nuclei and a 600 eV cutoff, on a neutral periodic film of Hf14O28 with 14 Å of vacuum and a dipole correction. It was cut from the crystal's r²SCAN+rVV10 structure (indexed on a cell of 5.225, 5.015 and 5.038 Å at 90.0°, 90.0° and 90.0°), with a face of 5.038 × 5.225 Å at 90.0°. Energies are on a 2×2 k-mesh that is shifted off Γ. Levels are on a 2×2 one with Γ, which can miss a band's edge, and so are HSE06's energies, as differences from r²SCAN+rVV10's. One-shot HSE06 is HSE06's energy and levels on r²SCAN+rVV10's orbitals, without self-consistency. There is no vibrational energy, substrate or electrode. The learned potential PET-MAD, with an electrostatic term of ours, relaxed 1083 arrangements of a face on 1 cut of the crystal, with the inside held, and then 63 whole films. It also relaxed 16 starts made from the forms that like films take at another thickness or strain, in a smaller cell or in a like compound. With steps from PET-MAD, r²SCAN+rVV10 relaxed 8 structures, and this is the lowest that keeps the phase. The others ended +0.02, +0.08, +0.08, +0.17, +0.25, +0.27 and +0.33 eV from it. No larger cell was searched, and no other phase unless this film or a like one fell into it. Every atom was free, with no symmetry. The other functionals' values are single points on that structure and on its crystal's. By our own marks, a film keeps its phase if at most a twentieth of its middle layers' bonds break, as few are new, and as vectors they lie within 0.35 Å of the crystal's on average. A bond that moves by over 1.2 Å counts as broken.", "known_errors": ["r²SCAN+rVV10's bare surface energies, as means over Wulff shapes, against 17 measured on oxides, nearly all by calorimetry on powders: 28% off on average (our mark is 25%), and 7 are too large in size; the changes between them are 79% off (mark 50%), and 37 of 49 go the right way. This missed our marks. The measurements disagree too: monoclinic ZrO2 has 3.45 J/m² by its heat of solution (Radha et al., 2009), and 1.93 by that of adsorbing water (Drazin and Castro, 2015).", "r²SCAN+rVV10's shifts of the outer atoms, against 18 from diffraction on TiO2, Al2O3, MgO and ZnO: 64% off on average (our mark is 40%), and 12 are too large in size; 16 of 18 have the right sign. This missed our marks.", "The crystals' ionisation energies in HSE06, one-shot or self-consistent, against 9 from photoemission on oxides and GaN: 7% off on average (our mark is 10%), and 3 are too large in size; the changes between them are 71% off (mark 50%), and 24 of 27 go the right way. This missed our marks.", "A search with twice the effort, from another seed, found a lower form, by over 0.02 J/m², in 0 of 40 bare films that keep their phase. The largest gain was 0.00 J/m², or 0% of their mean surface energy.", "The records give the forms so found, but a film with no such start may have missed as much.", "In PBEsol, Quantum ESPRESSO's energies for each area differ from VASP's by 1.1% on average, in 82 of our bare films.", "On average over the 348 of our bare HfO2 films that had both, one-shot HSE06 differs from self-consistent HSE06 by 0.3% in the energy for each area, +0.05 eV (+0.6%) in the ionisation energy and +0.13 eV (+2.5%) in the gap.", "Another code, our DFT code, with its own PAW files, puts the polar, antipolar and tetragonal crystals' r²SCAN+rVV10 energies over the monoclinic's within 2.1 meV per cation of VASP's, and within 3.5%."], "thickness_at_the_crystal's_density_nm": 1.76, "r²SCAN+rVV10_phase": "Of the 56 bonds that its middle has as cut, it has broken 2, and it has made 0 new. As vectors they lie 0.20 Å from the crystal's. The coordination there is 6.6. So it keeps its phase.", "energies": {"about": "The film's energy over that of its crystal, for the area of its two faces, so it's their mean.", "surface_energy_J_per_m2": {"r²SCAN+rVV10": 2.378, "r²SCAN": 2.092, "PBEsol": 1.973, "LDA": 2.259, "one-shot HSE06": 1.927, "HSE06": 1.921, "spread_as_percent_of_the_main_value": 19}, "the_compound's_usual_phase": "monoclinic (P2₁/c)", "the_film's_energy_over_that_phase's_crystal_meV_per_cation": {"r²SCAN+rVV10": 602.9, "r²SCAN": 552.7, "PBEsol": 523.0, "LDA": 578.7, "one-shot HSE06": 524.1, "HSE06": 523.2}, "its_own_crystal's_part_of_that_meV_per_cation": {"r²SCAN+rVV10": 44.8, "r²SCAN": 61.7, "PBEsol": 60.0, "LDA": 48.6, "one-shot HSE06": 71.9, "HSE06": 72.4}}, "r²SCAN+rVV10_stress": {"about": "The film's stress beyond its crystal's, as the mean of its two faces. It's positive where a face would shrink, and x is along the cell's first axis.", "surface_stress_N_per_m": {"xx": 0.48, "yy": 3.23, "xy": -3.99}}, "r²SCAN+rVV10_polarisation": {"cations'_mean_shift_against_the_anions_along_x_y_and_the_normal_A": {"in_the_crystal": [-0.287, 0.0, 0.0], "in_the_film's_middle": [-0.251, 0.014, -0.023]}, "about_that_shift": "The film's is the crystal's, plus the mean change in each middle cation's offset from the centre of the 8 anions that are its nearest in the unstrained crystal. ", "that_shift_in_the_middle_along_the_crystal's_as_percent_of_it": 87}, "levels_eV": {"the_top's_vacuum_over_the_bottom's": {"r²SCAN+rVV10": 0.2, "r²SCAN": 0.2, "PBEsol": 0.22, "LDA": 0.2, "HSE06": 0.2}, "about_the_edges": "Against the vacuum beside each face. The film's own edges are its last filled and first empty levels, wherever in the film they lie. The crystal's edges are those of the bulk, placed by the mean potential at the middle layers' cations, so they leave out surface states and confinement.", "the_film's_own_edges": {"r²SCAN+rVV10": {"top": {"ionisation_energy": 7.42, "electron_affinity": 3.33}, "bottom": {"ionisation_energy": 7.23, "electron_affinity": 3.14}, "gap": 4.09}, "one-shot HSE06": {"top": {"ionisation_energy": 8.19, "electron_affinity": 2.88}, "bottom": {"ionisation_energy": 8.0, "electron_affinity": 2.69}, "gap": 5.31}, "HSE06": {"top": {"ionisation_energy": 8.14, "electron_affinity": 2.96}, "bottom": {"ionisation_energy": 7.94, "electron_affinity": 2.76}, "gap": 5.17}}, "the_crystal's_edges": {"r²SCAN+rVV10": {"top": {"ionisation_energy": 7.94, "electron_affinity": 2.94}, "bottom": {"ionisation_energy": 7.75, "electron_affinity": 2.74}, "gap": 5.01}, "one-shot HSE06": {"top": {"ionisation_energy": 8.7, "electron_affinity": 2.43}, "bottom": {"ionisation_energy": 8.51, "electron_affinity": 2.23}, "gap": 6.27}, "HSE06": {"top": {"ionisation_energy": 8.7, "electron_affinity": 2.52}, "bottom": {"ionisation_energy": 8.5, "electron_affinity": 2.32}, "gap": 6.18}}}, "r²SCAN+rVV10_structure": {"about": "Coordinations are Hoppe's effective ones, with their weighted bond lengths. An anion's charge is Bader's, with its hydrogens'. A face's anions are those down to 1.2 Å under its outer layer of cations.", "space_group_within_0.05_A": "P1", "its_cut_leaves_two_like_faces": false, "the_crystal": {"coordination": 6.8, "bond_A": 2.131, "bader_charge_e": 2.66, "anions": ["4 O on 3 cations at 2.10 Å, -1.32 e", "4 O on 4 cations at 2.17 Å, -1.34 e"]}, "layers_of_cations_from_the_top": {"coordination": [4.9, 6.3, 6.2, 6.8, 6.9, 6.8, 5.4], "bond_A": [2.06, 2.122, 2.107, 2.131, 2.135, 2.127, 2.075], "bader_charge_e": [2.59, 2.66, 2.65, 2.66, 2.66, 2.65, 2.57]}, "spacings_between_them_A": [2.637, 2.586, 2.675, 2.322, 2.691, 2.25], "their_changes_from_the_crystal's_percent": [-1.9, 11.1, -0.4, -0.3, 0.2, -3.4], "each_face's_anions_and_any_foreign_ones_inside": {"top": ["2 O on 2 cations at 2.03 Å, -1.27 e", "1 O on 3 cations at 2.06 Å, -1.30 e", "1 O on 4 cations at 2.25 Å, -1.35 e"], "bottom": ["2 O on 2 cations at 1.98 Å, -1.23 e", "2 O on 4 cations at 2.21 Å, -1.36 e"]}, "cell_A": [[5.038, 0.0, 0.0], [0.0, 5.225, 0.0], [0.0, 0.0, 31.1]], "fractional_positions": {"O": "0.0132 0.1144 0.7757; 0.5147 0.6416 0.7684; 0.0039 0.6116 0.7188; 0.4808 0.1822 0.7115; 0.9763 0.1386 0.6934; 0.4429 0.7200 0.6825; 0.9564 0.6757 0.6306; 0.4900 0.2830 0.6243; 0.9790 0.1884 0.6131; 0.5096 0.7969 0.5992; 0.1221 0.4253 0.5467; 0.6110 0.1882 0.5422; 0.1054 0.9050 0.5220; 0.6221 0.6706 0.5202; 0.0045 0.2750 0.4596; 0.5019 0.3007 0.4583; 0.0040 0.7761 0.4456; 0.5009 0.7999 0.4450; 0.6266 0.1626 0.3844; 0.1246 0.4123 0.3843; 0.6188 0.6650 0.3591; 0.1189 0.9096 0.3590; 0.5021 0.2850 0.3017; 0.0022 0.2897 0.3017; 0.4891 0.8084 0.2823; 0.9892 0.7662 0.2822; 0.4000 0.3867 0.2244; 0.9001 0.1882 0.2243", "Hf": "0.7686 0.3580 0.7468; 0.2610 0.8831 0.7401; 0.1910 0.4272 0.6641; 0.6997 0.9656 0.6532; 0.7547 0.4953 0.5781; 0.2724 0.0682 0.5728; 0.2566 0.5692 0.4901; 0.7505 0.0005 0.4888; 0.7553 0.5024 0.4149; 0.2536 0.0740 0.4147; 0.7475 0.9937 0.3283; 0.2476 0.5810 0.3283; 0.7298 0.4722 0.2559; 0.2298 0.1025 0.2559"}}, "run_times": ["a crystal's r²SCAN+rVV10 relaxation in VASP, with steps from PET-MAD, 6 runs (12 atoms): 264 to 519 s each on 8 vCPUs (AMD EPYC).", "a search of the faces with the learned potential PET-MAD, 3 runs (42 atoms): 311 to 633 s each on 16 vCPUs (AMD EPYC, Intel Xeon).", "a film's r²SCAN+rVV10 relaxation in VASP, with steps from PET-MAD, 8 runs (42 atoms): 406 to 770 s each on 16 vCPUs (AMD EPYC, Intel Xeon).", "relaxations with the learned potential PET-MAD, 5 runs (42 atoms): 23 to 81 s each on 8 vCPUs (AMD EPYC, Intel Xeon).", "a film's single points in VASP, in r²SCAN+rVV10, r²SCAN, PBEsol and the LDA, with Bader's charges by critic2 (42 atoms): 507 s on 16 vCPUs (AMD EPYC).", "a film's one-shot HSE06 single point in VASP, after one in r²SCAN+rVV10 (42 atoms): 655 s on 16 vCPUs (AMD EPYC).", "a film's HSE06 single point in VASP, after one in r²SCAN+rVV10 (42 atoms): 3,581 s on 32 vCPUs (Intel Xeon).", "a crystal's single points in VASP, in r²SCAN+rVV10, r²SCAN, PBEsol and the LDA, with Bader's charges by critic2, 2 runs (12 atoms): 212 to 257 s each on 8 vCPUs (AMD EPYC).", "a crystal's one-shot HSE06 single point in VASP, after one in r²SCAN+rVV10, 3 runs (12 atoms): 124 to 157 s each on 8 vCPUs (AMD EPYC).", "a crystal's HSE06 single point in VASP, after one in r²SCAN+rVV10 (12 atoms): 361 s on 16 vCPUs (AMD EPYC).", "a crystal's HSE06 single point in VASP, after one in r²SCAN+rVV10, 2 runs (12 atoms): 583 to 599 s each on 32 vCPUs (AMD EPYC).", "a crystal's r²SCAN+rVV10 relaxation in VASP, with steps from PET-MAD, 3 runs (12 to 24 atoms): 415 to 482 s each on 16 vCPUs (AMD EPYC).", "a crystal's single points in VASP, in r²SCAN+rVV10, r²SCAN, PBEsol and the LDA, with Bader's charges by critic2 (12 atoms): 176 s on 16 vCPUs (AMD EPYC)."]}